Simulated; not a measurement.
{"formula": "CaSnO3", "space_group": "R-3", "property": "point defect", "of": {"defect": "Ca vacancy"}, "method": {"name": "HSE06 supercell at one k-point, with the atoms held where r²SCAN left them after a search in PBEsol, and corrected for its size", "program": "VASP 6.6.1, with our DFT code for the band gap and the permittivities, and pydefect 0.10.1 for the correction", "known_error": "This sort of defect wasn't checked systematically, but donors' levels deeper than 0.1 eV were 0.3 eV from measured ones on average, and anion vacancies' 0.5 eV; it binds localised holes less deeply than our study in r²SCAN, by up to 2 eV in the widest gaps."}, "notes": ["At a charge of 0 or above, the vacancy's holes can bond the anions around it in many ways. So further starting structures brought those anions together, or moved one towards the empty site. The most promising new structures, if any, were also relaxed in r²SCAN, and count where it finds them clearly lower. A still lower one isn't ruled out.", "Each charge's spin was chosen at a k-point that splits degenerate levels, and in PBEsol unless another came close there, so a higher one may be the true one. Only the nearest neighbours are listed, so longer bonds may be left out.", "The remaining notes are on the crystal's structure and ground state.", "A real form can lie above another if it is made at high pressure or temperature. DFT can also misrank two forms, as r²SCAN puts rutile above anatase, and hcp Co above bcc.", "The gap in r²SCAN is typically 20 to 30% too narrow, by our tests."], "caution": "Some of these results are doubtful; see the notes after them.", "structure": {"cell": {"a": 5.502, "c": 15.3}, "sites": [["Ca", "6c", 0, 0, 0.1376], ["Sn", "6c", 0, 0, 0.3456], ["O", "18f", 0.0195, 0.3885, 0.924]], "relaxed_in": "r²SCAN", "starting_structure": "a measured one from the Crystallography Open Database"}, "values": {"host_band_gap_eV": 4.79, "stable_charges": null, "transition_levels": [{"charges": "+4/+2", "above_valence_band_eV": null, "below_conduction_band_eV": null}, {"charges": "+2/+1", "above_valence_band_eV": 0.75, "below_conduction_band_eV": 4.05}, {"charges": "+1/-2", "above_valence_band_eV": null, "below_conduction_band_eV": null}]}, "ground_state": {"method": "r²SCAN", "program": "our DFT code", "energy_above_hull_meV_per_atom": 13, "magnetic_order": "none"}, "notes_on_the_results": {"notes": ["Charges from +4 to −2 were calculated, in a supercell of 60 atoms whose images lie 9.8 Å apart. There, at one mean-value k-point, away from Γ, VASP relaxed 54 defect structures with PBEsol, and then, with r²SCAN, the best at each charge that the defect held. A relaxation stops, often at its first step in the second functional, once it is predicted to gain under 4 meV more in the first or 8 meV in the second, and that gain is counted. One that runs out of steps may have up to 50 meV left. The size correction (after Kumagai and Oba) uses a static permittivity of 10.1.", "VASP then ran HSE06 on five of the defect's structures and on the perfect cell, with the atoms held. Those are the states that were stable in r²SCAN or might become so. The valence-band top is the perfect cell's highest level, moved by r²SCAN's step from its k-point to the true top, and the gap of 4.8 eV is HSE06's by our DFT code. These values leave out spin–orbit coupling, which hardly changes the ground state's gap.", "The study in r²SCAN has these doubts. The closed shell at a charge of 0 came out unstable beside a stable open one, from whose structure it wasn't started. So a lower form or spin of it may have been missed, and its energy and levels aren't settled. With the Fermi level at the valence-band top, Sn on Ca's site and a distant vacancy of Sn together cost 2.1 eV less, so there this vacancy may turn into such a pair. By this method a hole also traps itself in the perfect crystal, by 0.66 eV, so no more than the rest of its depth binds it to the defect. The hybrid ran only on its structures, so a level beside a charge of 0 isn't settled here either.", "A hybrid can put a charge's structures and spins in another order than r²SCAN does, and tends to favour bonds between anions. So any other one that r²SCAN had relaxed was to be repeated too, if by r²SCAN's differences of energy it would come within 0.2 eV of being stable in HSE06, within 0.5 eV at a charge that HSE06 hadn't yet run, or within 0.8 eV where it has more such bonds than r²SCAN's choice. That added five runs, at a charge of +4 and +2. By those, the charge of +4 comes out stable too. Two further states at a charge of +3 were left out, since r²SCAN holds their carriers only loosely. One of them is probably stable all the same.", "As the Fermi level rises through the gap, the defect's charge seems to go from +4 to +2, then +1, then −2. (+4/+2) isn't settled: at a charge of +3, no state was found that holds its electron, but with a calculated band mass of 0.39 free-electron masses that would be bound too tightly for a hydrogen-like model. Whatever that state's energy, the charges +4 and +2 cross 0.09 eV above the valence-band top and 4.70 eV below the conduction-band bottom. The charge of +2 may not be stable at all, since the state at a charge of +3 may lie lower. (+2/+1) lies 0.75 eV above the valence-band top and 4.05 eV below the conduction-band bottom. (+1/−2) isn't settled, and came out 1.50 eV above the valence-band top and 3.30 eV below the conduction-band bottom. It takes more than one electron at once (negative U), and there the charge 0 lies 0.13 eV higher and −1 lies 0.08 eV higher.", "Counting from the valence-band top, the study from r²SCAN's energies, in the same gap, has (+2/+1) at 0.85 eV; (+1/−1) unsettled at 1.20 eV; (−1/−2) at 1.86 eV. That study's energy at a charge of −1 isn't plain r²SCAN's, whose self-interaction tends to spread a carrier. The trapped hole's energy is taken from its orbital, as calculated in the same structure without that carrier. Not all of that study's levels are settled.", "At a charge of −2, its 6 nearest O (at first 2.29 to 2.46 Å away) move about 0.15 Å outwards. At a charge of +1, with one unpaired electron and 93% of the atoms' spin on two O, one O atom nearby moves 1.1 Å, and then has 1 O at 1.34 Å, while one other O atom moves 1.0 Å. At a charge of +2, with two unpaired electrons and 89% of the atoms' spin on two O, one O atom nearby moves 1.8 Å towards the site, and then has 1 O at 1.24 Å. At a charge of +4, one O atom nearby moves 2.7 Å, into the empty site, and then has 2 O at 1.45 to 1.55 Å, and 5 atoms have between them formed 3 O–O bonds of 1.45 to 1.55 Å.", "At a charge of +2, HSE06 leaves a force of 1.8 eV/Å, net of any in the perfect cell, on an atom, so that state might gain up to some tenths of an eV by relaxing. With self-interaction taken out, the study in r²SCAN traps a hole 1.86 eV from the valence-band top, at a charge of −1. Methods can differ by half an eV or more on such a carrier, even on one structure.", "HSE06 often makes so wide a gap too narrow, by a few tenths of an eV or, in the widest, by over 2 eV, so levels may lie further from one edge or both than is given, and one just inside the true gap may be missed.", "The remaining notes are on the crystal's structure and ground state.", "The crystal lies 13 meV per atom above another structure of this formula, a measured one (COD 9015404) in space group Pnma."]}, "run_times": {"this_property": ["Our DFT code, HSE06 single point with band energies (10 atoms, 50 k-points, bands at 2 k-points): 24 s on 16 vCPUs (AMD EPYC).", "Our DFT code, r²SCAN single point with band energies (10 atoms, 196 k-points, bands at 4 k-points): 8 s on 4 vCPUs (AMD EPYC).", "Our DFT code, r²SCAN DFPT Γ-point phonons, permittivity and Born charges with their ground state (10 atoms, 4×4×4 k-mesh, further k-points of its own for the field's response): 13 s on 16 vCPUs (AMD EPYC).", "pydefect, finite-size charge corrections, 71 runs: 1 to 4 s each on 4 vCPUs (AMD EPYC), summing to 2.9 min.", "Its runs, timed or not, include those on the perfect crystal, and the semilocal search for the defect's structures."]}}